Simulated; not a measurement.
{"material": "amorphous SiO₂/largely crystalline HfO₂ with an oxide layer of 75% Mo and 25% Te", "family": "dipole layers between amorphous silica and largely crystalline hafnia", "design": {"dopant": "Te", "codopant": "Mo", "share": 75}, "added_cations_1e14_per_cm2": {"Mo": 5.44, "Te": 1.81}, "method": "Learned potentials made this structure. NEP89 quenched the two films, and PET-MAD relaxed them, and then, with every mass set to 25 u, melted the middle of the stack at 5000 K, held it at 3200 K for 4.5 ps, cooled it to 1400 K in 9 ps and then to 100 K, and relaxed it. r²SCAN at 500 eV (PAW, Γ point, dipole correction) then relaxed it for up to 12 steps, towards 0.12 eV/Å. Atoms tagged 0 stayed where the potentials put them, and those tagged 2 moved as one body. The undoped stacks' and crystalline oxides' values were calculated beforehand in the DFT code, with the same PAW files. A threshold shift is the vacuum step of a blank, which is the same stack with a layer of HfO₂, less this stack's.", "check_against_measurements": "This method missed its check: for six elements, differences between mean shifts were 0.32 V off, where 0.25 was allowed and predicting no change gives 0.44. That supports a large change's direction, and not its size. The other quantities are unchecked. No measured shift was compared for Mo. No measured shift was compared for Te.", "limits": "There is no silicon channel, gate metal or fixed charge, and the layer was put at the interface by hand. The potentials have no explicit long-range electrostatics. PET-MAD's energies favour large dipoles more than r²SCAN's do, so it probably exaggerates differences between layers. The slab's free faces can set its gap. The melt's height is fixed by an assumed volume for each oxide, which the added thickness mostly repeats.", "note": "This is one small glass. Its step scatters from glass to glass by 0.6 to 1.2 V, depending on the layer, so only the mean of many is a prediction. A state's shares are as the DFT code divides it among the atoms, and another division would give other shares.", "zero_of_the_shifts": "The blank only adds HfO₂ to HfO₂, which should shift nothing, yet its vacuum step lies 0.26 ± 0.05 V from that of the stack with no layer, for an unknown cause. So the zero of these shifts is unsure by about that much, and those from the blank were mostly more negative than the measured ones.", "threshold_shift_of_all_cells_V": {"mean": -0.479, "standard_error": 0.072, "cells": 123, "mean_from_the_stack_with_no_layer": -0.195}, "r2SCAN": {"vacuum_step_hafnia_less_silica_eV": -1.403, "slab_gap_eV": 2.587, "highest_filled_state_shares": {"O": 0.94, "Si": 0.02, "Hf": 0.03, "Te": 0.0, "Mo": 0.0}, "lowest_empty_state_shares": {"O": 0.39, "Si": 0.01, "Hf": 0.04, "Te": 0.0, "Mo": 0.55}, "threshold_shift_V": 0.113, "largest_force_left_eV_per_angstrom": 0.266, "dopants": {"Mo": {"effective_coordination_number": 3.88, "oxygen_bond_angstrom": 1.786, "share_of_its_oxygens_on_Si": 0.23, "share_of_its_oxygens_on_Hf": 0.5}, "Te": {"effective_coordination_number": 2.93, "oxygen_bond_angstrom": 1.867, "share_of_its_oxygens_on_Si": 0.5, "share_of_its_oxygens_on_Hf": 0.33}}, "Si_O_Si_bridges": 42, "oxygens_on_one_Si": 12, "O_O_bonds": 0}, "structure_from_the_learned_potentials": {"cell_angstrom": [10.5, 10.5, 30.0], "elements": "O O O Si O Si Si Si Si O O O Si O O Si O O Si O Si O O Si O Si O Si O Si O O O O O Si O O Si O Si O O O O O O Si O O O O O O O Si O Si Si Si Si O Si O O O O O Si O O O O Hf O Hf Hf O O O O O O O O O Hf Hf O O O Hf O Hf O O O O Hf O Hf O O O Hf O Hf Hf O O O O Hf Hf Hf O Hf Hf O Hf O O O Hf Hf Hf O O O Hf O Hf O O O O O O O O Hf O O O O O O Te Mo O O O O O Mo O Mo O O O Mo Mo O O O O O Te O O O O Mo O", "tags": "101001111001011111000011000010001111110101010010000100011110101101010100221221221222211121211122222122112111212212211112111122121221112121111222111111111111111111111111111111", "positions_angstrom": [[2.278, 5.058, 10.307], [8.64, 5.703, 7.336], [2.111, 9.769, 8.966], [5.654, 4.928, 6.526], [6.681, 10.021, 8.636], [5.983, 0.947, 8.916], [10.363, 5.203, 13.26], [2.17, 6.284, 11.392], [1.396, 4.701, 8.992], [6.353, 4.644, 7.973], [8.553, 8.902, 7.218], [0.849, 3.084, 11.746], [1.719, 0.686, 8.317], [5.444, 2.669, 14.628], [6.964, 6.215, 11.453], [7.644, 2.107, 11.129], [4.084, 9.981, 12.204], [9.212, 2.067, 10.732], [2.967, 1.622, 5.748], [2.766, 3.223, 5.437], [8.082, 9.222, 8.715], [2.188, 3.916, 7.806], [7.712, 7.795, 9.424], [0.207, 2.547, 10.39], [8.873, 7.211, 5.189], [7.969, 4.474, 8.183], [9.904, 9.843, 5.177], [2.728, 4.519, 6.391], [9.193, 4.945, 12.187], [0.227, 0.651, 5.718], [0.451, 7.987, 6.558], [4.494, 1.259, 5.255], [7.139, 3.519, 11.78], [9.211, 9.915, 9.69], [8.243, 4.675, 9.736], [2.758, 8.317, 9.203], [1.183, 1.48, 9.633], [6.253, 8.872, 11.32], [8.563, 2.838, 5.795], [9.669, 0.012, 12.556], [8.208, 5.837, 5.765], [6.9, 1.991, 9.708], [2.876, 1.287, 7.342], [4.021, 0.409, 14.751], [8.455, 3.114, 7.409], [5.592, 3.574, 5.661], [0.895, 6.149, 12.425], [9.53, 8.482, 6.004], [0.432, 0.506, 7.334], [6.58, 5.996, 5.718], [1.726, 0.815, 5.056], [1.902, 7.58, 10.394], [4.114, 5.325, 6.652], [0.811, 6.047, 8.345], [7.326, 1.817, 5.38], [7.332, 7.724, 10.998], [4.834, 0.476, 9.962], [3.837, 9.616, 13.779], [4.854, 9.592, 10.856], [1.43, 6.865, 7.093], [4.123, 1.924, 15.275], [1.761, 5.754, 5.942], [7.875, 4.875, 11.292], [0.136, 3.79, 9.366], [8.563, 4.352, 5.109], [0.389, 8.23, 16.69], [5.712, 1.647, 7.493], [4.227, 8.477, 9.836], [5.797, 2.002, 5.922], [7.246, 0.94, 12.165], [2.737, 7.598, 7.723], [9.898, 2.016, 5.414], [8.229, 3.031, 23.131], [9.703, 10.03, 24.515], [0.555, 10.331, 19.267], [9.705, 3.03, 24.515], [1.866, 8.28, 23.412], [6.742, 8.154, 21.206], [0.499, 4.778, 24.883], [2.979, 6.53, 23.128], [8.18, 9.838, 19.964], [5.7, 6.532, 22.934], [8.558, 1.282, 24.944], [3.306, 4.78, 24.942], [8.227, 6.533, 23.132], [8.185, 8.15, 17.544], [1.283, 3.003, 20.698], [7.357, 4.679, 18.444], [0.498, 8.281, 24.886], [9.587, 7.898, 20.874], [5.698, 10.03, 22.934], [2.731, 10.021, 20.297], [4.729, 5.409, 14.694], [10.135, 9.885, 20.907], [0.452, 3.03, 22.927], [5.747, 1.28, 24.891], [2.981, 3.03, 23.127], [8.558, 8.282, 24.944], [4.452, 3.029, 24.518], [1.875, 1.142, 21.336], [7.116, 1.282, 23.419], [3.305, 1.281, 24.941], [8.513, 1.819, 14.546], [5.845, 3.213, 19.16], [7.117, 4.781, 23.418], [3.742, 6.505, 19.02], [0.08, 6.078, 20.716], [10.037, 1.571, 18.441], [0.45, 10.029, 22.929], [7.006, 4.396, 21.227], [0.45, 6.531, 22.929], [8.559, 4.783, 24.943], [6.134, 10.196, 20.665], [7.114, 8.282, 23.421], [1.868, 4.779, 23.412], [6.386, 6.433, 19.228], [3.51, 7.026, 14.308], [8.02, 7.739, 19.568], [2.595, 8.802, 18.488], [4.45, 10.03, 24.519], [3.395, 2.973, 19.772], [10.189, 2.695, 16.535], [1.733, 4.886, 21.309], [5.066, 6.852, 20.695], [1.867, 1.281, 23.412], [9.703, 6.531, 24.515], [4.368, 5.114, 21.243], [5.747, 4.78, 24.888], [1.588, 8.67, 21.242], [4.45, 6.529, 24.518], [5.702, 3.03, 22.934], [5.046, 3.361, 21.0], [5.749, 0.417, 18.728], [3.409, 6.43, 12.375], [3.305, 8.28, 24.94], [1.004, 6.529, 19.006], [0.498, 1.281, 24.883], [2.886, 6.955, 16.314], [9.839, 1.518, 20.668], [4.409, 8.839, 20.544], [8.39, 2.931, 20.857], [2.978, 10.031, 23.128], [8.227, 10.031, 23.131], [5.746, 8.28, 24.893], [8.74, 8.058, 11.809], [1.762, 0.895, 13.072], [7.052, 1.417, 21.36], [10.134, 9.274, 11.305], [2.428, 7.14, 18.044], [2.738, 2.69, 14.991], [3.482, 2.898, 12.397], [8.442, 2.906, 18.845], [2.994, 0.716, 18.559], [9.43, 0.154, 17.067], [10.261, 4.408, 16.042], [9.936, 4.172, 20.906], [8.047, 0.368, 13.813], [9.721, 5.771, 14.639], [8.998, 9.252, 14.731], [8.808, 4.941, 16.978], [2.018, 2.565, 13.18], [9.382, 8.996, 16.47], [0.947, 2.801, 18.819], [6.219, 4.482, 16.794], [2.473, 8.75, 13.954], [4.438, 2.071, 16.884], [0.597, 3.935, 14.058], [6.236, 4.381, 14.92], [4.877, 8.397, 14.206], [8.852, 5.911, 19.451], [1.117, 5.044, 16.816], [4.51, 1.027, 20.728], [4.432, 1.7, 18.679], [6.66, 10.379, 14.625]]}, "structure_after_r2SCAN": {"cell_angstrom": [10.5, 10.5, 30.0], "elements": "O O O Si O Si Si Si Si O O O Si O O Si O O Si O Si O O Si O Si O Si O Si O O O O O Si O O Si O Si O O O O O O Si O O O O O O O Si O Si Si Si Si O Si O O O O O Si O O O O Hf O Hf Hf O O O O O O O O O Hf Hf O O O Hf O Hf O O O O Hf O Hf O O O Hf O Hf Hf O O O O Hf Hf Hf O Hf Hf O Hf O O O Hf Hf Hf O O O Hf O Hf O O O O O O O O Hf O O O O O O Te Mo O O O O O Mo O Mo O O O Mo Mo O O O O O Te O O O O Mo O", "tags": "101001111001011111000011000010001111110101010010000100011110101101010100221221221222211121211122222122112111212212211112111122121221112121111222111111111111111111111111111111", "positions_angstrom": [[2.388, 5.078, 10.273], [8.64, 5.703, 7.336], [2.107, 9.767, 8.961], [5.654, 4.928, 6.526], [6.681, 10.021, 8.636], [6.003, 0.96, 8.91], [10.493, 5.275, 13.174], [2.29, 6.305, 11.355], [1.438, 4.718, 9.005], [6.353, 4.644, 7.973], [8.553, 8.902, 7.218], [0.928, 2.981, 11.776], [1.719, 0.686, 8.317], [5.808, 2.908, 14.397], [7.026, 6.223, 11.465], [7.694, 2.098, 11.146], [4.045, 9.992, 12.095], [9.244, 2.102, 10.712], [2.967, 1.622, 5.748], [2.766, 3.223, 5.437], [8.082, 9.222, 8.715], [2.188, 3.916, 7.806], [7.753, 7.795, 9.441], [0.251, 2.539, 10.409], [8.873, 7.211, 5.189], [7.969, 4.474, 8.183], [9.904, 9.843, 5.177], [2.728, 4.519, 6.391], [9.268, 4.938, 12.174], [0.227, 0.651, 5.718], [0.451, 7.987, 6.558], [4.494, 1.259, 5.255], [7.2, 3.523, 11.784], [9.223, 9.924, 9.655], [8.27, 4.681, 9.728], [2.819, 8.342, 9.163], [1.201, 1.479, 9.624], [6.252, 8.898, 11.265], [8.563, 2.838, 5.795], [9.919, 0.054, 12.333], [8.208, 5.837, 5.765], [6.935, 1.962, 9.734], [2.876, 1.287, 7.342], [4.418, 0.611, 14.518], [8.455, 3.114, 7.409], [5.592, 3.574, 5.661], [0.934, 6.223, 12.26], [9.53, 8.482, 6.004], [0.432, 0.506, 7.334], [6.58, 5.996, 5.718], [1.726, 0.815, 5.056], [2.046, 7.606, 10.388], [4.114, 5.325, 6.652], [0.811, 6.047, 8.345], [7.326, 1.817, 5.38], [7.338, 7.745, 11.011], [4.824, 0.52, 9.918], [4.132, 9.727, 13.71], [4.87, 9.622, 10.778], [1.43, 6.865, 7.093], [4.522, 2.128, 15.052], [1.761, 5.754, 5.942], [7.934, 4.88, 11.288], [0.192, 3.827, 9.444], [8.563, 4.352, 5.109], [0.884, 8.109, 16.336], [5.712, 1.647, 7.493], [4.311, 8.519, 9.711], [5.797, 2.002, 5.922], [7.384, 0.916, 12.208], [2.737, 7.598, 7.723], [9.898, 2.016, 5.414], [8.746, 3.064, 22.884], [10.219, 10.063, 24.269], [1.1, 10.32, 19.054], [10.221, 3.063, 24.269], [2.382, 8.312, 23.166], [7.253, 8.204, 20.979], [1.015, 4.811, 24.637], [3.495, 6.562, 22.881], [8.697, 9.874, 19.692], [6.216, 6.564, 22.687], [9.074, 1.314, 24.698], [3.823, 4.813, 24.695], [8.744, 6.566, 22.885], [8.74, 8.171, 17.323], [1.822, 3.027, 20.431], [7.775, 4.7, 18.31], [1.014, 8.313, 24.64], [10.089, 7.927, 20.657], [6.215, 10.063, 22.688], [3.231, 10.059, 20.026], [5.532, 5.702, 14.38], [10.659, 9.896, 20.677], [0.968, 3.062, 22.681], [6.263, 1.312, 24.644], [3.497, 3.063, 22.881], [9.074, 8.315, 24.698], [4.969, 3.062, 24.271], [2.387, 1.166, 21.093], [7.632, 1.314, 23.173], [3.822, 1.314, 24.694], [9.038, 1.906, 14.262], [6.317, 3.212, 18.916], [7.634, 4.814, 23.171], [4.229, 6.502, 18.857], [0.567, 6.097, 20.494], [10.508, 1.564, 18.204], [0.966, 10.062, 22.682], [7.529, 4.399, 20.93], [0.966, 6.563, 22.682], [9.075, 4.816, 24.697], [6.643, 10.235, 20.395], [7.63, 8.314, 23.174], [2.384, 4.811, 23.166], [6.877, 6.494, 19.023], [4.054, 7.108, 14.198], [8.532, 7.768, 19.34], [3.119, 8.787, 18.199], [4.966, 10.062, 24.272], [3.884, 2.999, 19.542], [10.577, 2.726, 16.347], [2.243, 4.923, 21.066], [5.571, 6.891, 20.488], [2.383, 1.313, 23.165], [10.22, 6.563, 24.269], [4.904, 5.128, 21.024], [6.264, 4.812, 24.642], [2.112, 8.704, 21.004], [4.967, 6.562, 24.272], [6.218, 3.062, 22.687], [5.532, 3.362, 20.756], [6.244, 0.445, 18.463], [3.501, 6.406, 12.382], [3.822, 8.313, 24.693], [1.491, 6.583, 18.801], [1.014, 1.314, 24.637], [3.473, 6.809, 16.148], [10.352, 1.51, 20.438], [4.92, 8.877, 20.278], [8.931, 2.932, 20.625], [3.494, 10.063, 22.882], [8.743, 10.064, 22.885], [6.262, 8.313, 24.646], [8.699, 8.166, 11.85], [1.8, 0.889, 13.419], [7.555, 1.438, 21.116], [10.168, 9.186, 11.191], [2.943, 7.111, 17.842], [3.136, 2.922, 14.816], [3.562, 2.525, 12.172], [8.922, 2.9, 18.63], [3.498, 0.725, 18.3], [10.122, 0.098, 16.802], [10.624, 4.441, 15.891], [10.474, 4.171, 20.637], [8.384, 0.424, 13.777], [9.908, 5.847, 14.562], [9.367, 9.259, 14.496], [9.167, 4.94, 16.837], [2.179, 2.515, 13.149], [9.915, 8.956, 16.197], [1.433, 2.763, 18.57], [6.568, 4.59, 16.667], [2.89, 8.781, 14.123], [4.89, 2.189, 16.652], [0.854, 4.069, 13.954], [6.811, 4.475, 14.823], [5.314, 8.601, 13.965], [9.334, 5.935, 19.27], [1.474, 5.1, 16.654], [5.017, 1.052, 20.485], [4.932, 1.721, 18.417], [7.148, 10.638, 14.893]]}, "run_times": ["melt and quench of 2 cells with the learned potential PET-MAD, 64 runs (174 atoms): 2,649 to 7,517 s each on 4 vCPUs (AMD EPYC, Intel Xeon).", "r²SCAN relaxation, 128 runs (174 atoms): 119 to 996 s each on 16 vCPUs (AMD EPYC, Intel Xeon).", "HSE06 single point, 4 runs (174 atoms): 611 to 1,104 s each on 16 vCPUs (AMD EPYC, Intel Xeon)."]}